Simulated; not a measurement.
{"material": "amorphous Sn₅₃Zn₄₇ oxide", "nominal_atomic_percent": {"O": 60.47, "Sn": 20.95, "Zn": 18.58}, "how_its_cells_were_made": "The learned potential PET-MAD-S 1.6 cooled 6 melts of about 100 atoms (starting temperature 3100 to 3800 K) at 68 to 230 K/ps, with its pressure corrected to DFT's, to 45% of their starting temperature, and then to 300 K in a few ps. VASP, in r²SCAN+rVV10 without spin, then relaxed each glass's atoms and volume at 0 K. Springs kept the hot anions from pairing. So fast a quench leaves more disorder than a real glass has, and the composition may really crystallise or unmix.", "cell": "Number 5 of 6. One cell's values scatter about the glass's.", "atoms_in_the_cell": {"O": 60, "Sn": 21, "Zn": 18}, "structure": {"method": "A learned potential's quench, last relaxed in r²SCAN+rVV10 by our DFT code.", "cubic_cell_side_angstrom": 10.75, "positions_angstrom": {"O": [[1.8, 1.14, 7.8], [5.11, 1.24, 8.46], [1.46, 9.61, 1.59], [1.73, 6.93, 2.55], [3.81, 0.73, 5.86], [6.22, 10.27, 1.23], [8.85, 8.95, 0.72], [3.16, 3.68, 7.6], [5.2, 9.27, 8.94], [1.11, 1.53, 2.18], [8.75, 5.41, 3.05], [6.67, 6.88, 9.45], [7.76, 2.37, 3.06], [10.12, 2.19, 4.25], [10.36, 6.61, 0.77], [10.39, 2.96, 9.66], [9.74, 5.83, 8.87], [1.12, 4.73, 3.83], [3.11, 4.55, 1.81], [2.62, 9.31, 7.47], [9.36, 10.67, 2.88], [0.34, 0.3, 10.37], [2.51, 2.42, 10.24], [5.38, 9.09, 6.3], [2.88, 10.26, 9.97], [4.9, 2.25, 3.79], [3.61, 7.36, 0.5], [5.8, 2.28, 0.35], [3.94, 9.55, 3.34], [4.69, 4.54, 10.03], [8.79, 1.73, 0.75], [1.36, 4.94, 9.83], [10.28, 7.36, 4.17], [0.7, 8.34, 9.56], [6.77, 5.29, 4.86], [6.09, 4.26, 2.37], [10.65, 4.05, 1.61], [4.61, 6.9, 3.29], [7.87, 9.03, 8.55], [6.79, 10.64, 3.78], [10.66, 3.13, 7.21], [7.67, 2.15, 5.73], [9.44, 4.96, 5.72], [10.1, 10.65, 8.06], [7.39, 7.76, 3.3], [7.35, 4.05, 8.09], [1.86, 2.48, 5.14], [3.76, 1.23, 1.65], [2.86, 6.7, 8.71], [3.69, 4.68, 5.11], [1.26, 5.48, 6.86], [7.93, 7.42, 6.47], [8.07, 4.59, 0.13], [5.13, 6.37, 7.14], [5.56, 3.25, 6.24], [7.62, 1.12, 9.01], [0.08, 8.03, 6.99], [8.74, 9.95, 5.46], [2.82, 7.18, 5.31], [0.99, 9.99, 4.89]], "Sn": [[0.21, 3.68, 5.33], [7.38, 3.09, 1.22], [4.29, 10.42, 7.47], [1.24, 10.12, 8.68], [3.73, 2.72, 5.74], [8.56, 0.88, 4.51], [2.11, 0.67, 0.65], [6.29, 7.95, 7.75], [3.13, 5.57, 10.63], [8.5, 6.52, 4.73], [1.44, 2.99, 8.57], [10.08, 4.79, 10.59], [10.62, 6.0, 2.67], [6.58, 3.33, 4.38], [5.07, 0.32, 2.84], [3.24, 5.78, 6.85], [7.78, 9.48, 2.34], [0.74, 6.71, 8.38], [9.17, 9.1, 7.09], [9.44, 1.16, 9.67], [2.98, 5.84, 3.64]], "Zn": [[9.98, 2.1, 2.24], [4.36, 2.65, 9.55], [8.01, 7.91, 10.2], [1.71, 0.61, 5.86], [1.05, 8.11, 5.24], [6.57, 5.0, 9.63], [6.81, 2.14, 7.54], [6.16, 0.37, 10.14], [4.5, 3.11, 1.75], [6.32, 6.15, 2.86], [6.35, 4.99, 6.76], [0.06, 8.59, 0.64], [4.52, 8.32, 4.74], [1.63, 3.36, 2.32], [0.59, 10.43, 3.15], [9.16, 4.43, 7.57], [3.6, 8.44, 9.67], [3.0, 8.41, 2.05]]}}, "density": {"method": "The volume that VASP's r²SCAN+rVV10 gave after the learned potential's quench.", "known_error": "It was 4% from the measured density (root mean square) in 45 oxide glasses and dense films.", "g_per_cm3": 6.19}, "thermal_conductivity": {"method": "Calculated by the harmonic theory of Allen and Feldman, in r²SCAN+rVV10 without spin, by our plane-wave PAW DFT code. That relaxed the cell's atoms again at its volume, to 0.003 eV/Å, and found its force constants by perturbation theory, at 500 eV and Γ. They were interpolated to 4×4×4 wavevectors, with the long-ranged forces of the Born charges. A mode's diffusivity sums its couplings to the others by the heat flux, and we gave that sum's delta function a Gaussian's standard deviation of 1 meV, which is four spacings of the lower half of the modes. The modes have Bose–Einstein statistics, and the structure is frozen at every temperature. Anharmonicity, the long free paths of sound waves, any electrons' heat and a film's interfaces are left out.", "known_error": "It usually reads low, and it failed its check on films. For about 55 bulk oxide glasses at room temperature, it gave a median 0.8 of the measured value, and 0.65 to 1.1 for eight in ten. About a quarter of those were measured as diffusivities, which we multiplied by our own heat capacities. For 19 oxide and nitride films the median was 0.8 too, but that range was 0.5 to 1.6, and it predicted the changes between one laboratory's films no better than assuming none. In–Zn and In–Ga–Zn oxides read 0.45 to 0.75, and no oxide of Hf or Zr could be checked. Other temperatures are nearly unchecked, and the cold values can be much lower still, as Si₃N₄'s was at 100 K.", "at_300_k_w_per_m_k": 0.757, "along_x_y_and_z_at_300_k_w_per_m_k": [0.758, 0.739, 0.774], "by_temperature_w_per_m_k": {"100 K": 0.428, "150 K": 0.558, "200 K": 0.649, "250 K": 0.712, "300 K": 0.757, "400 K": 0.812, "500 K": 0.843, "600 K": 0.861}}, "dielectric_response": {"method": "Perturbation theory in r²SCAN+rVV10 by our DFT code, on a shifted 2×2×2 mesh, with the ions' part from the harmonic modes at Γ. One soft mode can dominate that part in a cell.", "known_error": "These weren't themselves checked against measurements. In 356 oxide cells both constants were a median 2% above those of a method in VASP, whose static constant erred by about 25% against measured oxides. That one was 1.6 to 1.8 times too high for five of nine films with much La or Zr, and only 0.4 to 0.6 of the four highest measured constants, those of Nb₂O₅, SrTa₂O₆, LaLuO₃ and a bismuth borate.", "electronic_dielectric_constant": 4.2, "static_dielectric_constant": 15.4, "mean_born_charges_e": {"O": -2.05, "Sn": 3.97, "Zn": 2.2}}, "notes_on_the_results": {"remarks": ["1 of the 6 melts showed Bragg peaks at first, and ended amorphous only when cooled again, faster."]}, "run_times": ["r²SCAN+rVV10 relaxation, perturbation theory with a field and Allen–Feldman sums in our DFT code (99 atoms): 594 s on 16 vCPUs (AMD EPYC)."]}